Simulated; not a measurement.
{"what": "The least recoil energy that knocks Br off a surface, as in sputtering and in the ion step of plasma atomic layer etching", "surface": "bare Si(100), with buckled dimers (p(2×2)), then modified (added HBr: 8 in the cell, or 6.8 per nm²)", "kick": "It's given to the Br atom, along the outward normal.", "series": "Other records change the material, its ending, the modifier, its coverage, the kicked atoms or the angle.", "method": "Born–Oppenheimer molecular dynamics in plane-wave PAW DFT, with r²SCAN in VASP, a cutoff of 400 eV and no dipole correction. It has a shifted 2×2 mesh, Gaussian smearing of 0.08 eV, whose free energy it follows, and the PAW files Br, H and Si.", "search": "The kicked atoms are given one common velocity, and the rest start still, at 0 K. Velocity Verlet moves them on VASP's forces, with no thermostat and a time step that keeps each move under about 0.1 Å. As bonds stretch, the electrons are solved again from spin-polarised starts, and a lower state is taken. A trial near the threshold then goes back to about where that state became the lower. The energy that it still gains is added to the outward motion of the kicked atoms and their ligands. A trial ends once the leading atom has turned back, or has come clear, with whatever it carries, by 2.5 Å more than the covalent radii's sum and at least 4 Å, or by 0.8 Å less once it's over the whole slab and pulled by under 0.2 eV/Å. One that does neither in 1.6 ps or 700 steps, or that nears the slab's next image, counts as not leaving. One that is clear counts as leaving if it has energy to spare. That is its kinetic energy along the normal, less the binding that remains and the numerical drift of the total energy, of which a hot molecule, or one with atoms that weren't kicked, is charged only its rise's share. The binding comes from the slab and the fragment calculated apart, each neutral and as it stands. Kicks are tried until one that takes it off and one that doesn't lie within 6%. That assumes that a stronger kick never does less, which can fail where the atom runs into others or can take them with it. Where that seemed likely, a weaker kick was tried too.", "limits": "This is one site and one direction, and counts only the first flight. What leaves is taken to be neutral, and the electrons stay in their lowest state that was found. Their total spin is free to change, which a real flight may be too quick for, and would then cost more. There are no vibrations, which would spread the threshold, and no spin–orbit coupling, which would lower it for a heavy open-shell atom. It isn't the ion energy at which sputtering begins, since an ion passes on only part of its energy, and that has to be turned outwards.", "check_against_measurements": "Three thresholds in r²SCAN were checked against electron-beam damage. A threshold's largest part is the energy to free an atom, which was checked by 24 elements' cohesive energies, without zero-point or spin–orbit terms. In r²SCAN those are a mean of 0.36 eV (6%) off, and the differences between elements 0.51 eV (25%), of which 94% have the right sign. The three thresholds meet the marks that were set beforehand, but those differences miss theirs, of 20%, so a comparison between elemental solids is rough. Its bonds to other elements weren't checked.", "slab": "Br₈H₂₄Si₅₆, over 118 Å². The slab was cut from the bulk crystal, with 7 atomic layers and an H-capped back. The lowest 2 layers and their H are held. Of the surface before its modification: The p(2×2) buckling stands in for the real face's closely related c(4×2). The modified layer is the lowest, in r²SCAN+rVV10 in our DFT code, of those that learned potentials proposed after 16,917 trial structures. A plasma leaves a layer that is less ordered, and often thicker. Its lattice is r²SCAN+rVV10's, from our DFT code. Its free atoms were relaxed in r²SCAN in VASP, to a largest force of 0.03 eV/Å.", "threshold_in_r²SCAN": {"eV": 4.0, "between_eV": [3.931, 4.076], "found": "as the middle of those two kicks, to within 1.8%", "the_Br_leaves_just_above_it_as": "Br₂(SiH)"}, "the_kicked_atoms": {"about": "In r²SCAN, before the kick. Bonds are judged by distance, up to 1.25 times the covalent radii's sum, but none is counted between a compound's cations, and only one for an H on a non-metal. Bader's charges scatter by about 0.1 e between like atoms, and divide a bond between the host's own atoms unreliably.", "kicked_mass_Da": 79.9, "depth_of_the_Br_under_the_highest_atom_Å": 0.0, "bonds_to_the_rest_Å": {"Br–Si": [2.21]}, "Bader_charges_e": {"the_kicked_Br": -0.65, "mean_of_the_atoms_that_hold_it": {"Si": 1.83}}, "the_slab's_gap_on_these_k_points_eV": 1.8}, "frozen_removal_energy": {"about": "The energy to take the kicked atoms far away with every atom frozen, theirs and the slab's, as single points on the r²SCAN structure. The slab and the free atoms are each neutral, and each the lowest that a few starting spins led to. The other methods start from r²SCAN's electronic states, and only rVV10 has long-range dispersion. Nothing relaxes, so it's more than a desorption energy.", "eV": {"r²SCAN": 3.85, "r²SCAN+rVV10": 3.99, "PBEsol": 4.06, "RPBE": 3.42, "HSE06": 3.77}, "the_methods": "agree that it costs energy", "spread_eV": 0.64, "spread_%_of_r²SCAN's": 16.6, "moments_in_r²SCAN_μB": {"free Br": 1, "the slab that is left": 1.0}}, "trials_in_r²SCAN": [{"kick_eV": 3.341, "outcome": "the Br turned back", "after_fs": 208, "steps_calculated": 95, "highest_rise_Å": 2.39, "drift_of_the_total_energy_%_of_the_kick": 0.0}, {"kick_eV": 3.931, "outcome": "the Br turned back", "after_fs": 267, "steps_calculated": 122, "highest_rise_Å": 2.64, "gained_by_changes_of_spin_state_eV": 0.02, "drift_of_the_total_energy_%_of_the_kick": 0.1}, {"kick_eV": 4.076, "outcome": "Br₂(SiH) leaves", "after_fs": 995, "steps_calculated": 455, "highest_rise_Å": 4.49, "binding_that_remains_eV": 0.03, "gained_by_changes_of_spin_state_eV": 0.04, "drift_of_the_total_energy_%_of_the_kick": -4.0}, {"kick_eV": 4.226, "outcome": "Br₂(SiH) leaves", "after_fs": 654, "steps_calculated": 298, "highest_rise_Å": 4.34, "kinetic_energy_along_the_normal_eV": 0.13, "binding_that_remains_eV": 0.06, "spare_eV": 0.09, "gained_by_changes_of_spin_state_eV": 0.02, "drift_of_the_total_energy_%_of_the_kick": -3.1}, {"kick_eV": 4.458, "outcome": "Br₂(SiH) leaves", "after_fs": 656, "steps_calculated": 303, "highest_rise_Å": 4.92, "kinetic_energy_along_the_normal_eV": 0.14, "binding_that_remains_eV": 0.05, "spare_eV": 0.1, "gained_by_changes_of_spin_state_eV": 0.03, "drift_of_the_total_energy_%_of_the_kick": -2.3}, {"kick_eV": 5.056, "outcome": "Br₂(SiH) leaves", "after_fs": 353, "steps_calculated": 177, "highest_rise_Å": 4.95, "kinetic_energy_along_the_normal_eV": 0.58, "binding_that_remains_eV": 0.04, "spare_eV": 0.57, "gained_by_changes_of_spin_state_eV": 0.03, "drift_of_the_total_energy_%_of_the_kick": -2.3}, {"kick_eV": 5.694, "outcome": "Br₂(SiH) leaves", "after_fs": 291, "steps_calculated": 139, "highest_rise_Å": 4.91, "kinetic_energy_along_the_normal_eV": 0.98, "binding_that_remains_eV": 0.03, "spare_eV": 0.97, "gained_by_changes_of_spin_state_eV": 0.02, "drift_of_the_total_energy_%_of_the_kick": -0.7}], "the_slowest_flight_that_left": {"about": "In r²SCAN, after the kick of 4.076 eV. The rise, the kinetic energy and the pull are along the normal, for the centre of mass of the kicked atoms with any ligands that hung on them, less any that have broken away. Their moment is that within the PAW spheres, which hold only part of it.", "columns": ["fs", "rise_Å", "kinetic_energy_eV", "the_cell's_potential_energy_eV", "pull_back_eV_per_Å", "moment_μB"], "rows": [[18.39, 0.56, 3.46, 0.49, 1.8, 0.0], [35.99, 1.03, 2.51, 0.94, 2.12, 0.0], [57.99, 1.51, 1.49, 1.34, 2.01, 0.0], [88.79, 2.02, 0.95, 2.26, 0.05, 0.0], [126.19, 2.52, 0.41, 3.04, 2.14, 0.0], [394.59, 3.01, 0.04, 3.13, -0.32, 0.08], [583.79, 3.51, 0.16, 3.07, 0.21, 0.08], [823.59, 4.0, 3.24, -0.62, 0.08]], "hardest_pull_eV_per_Å": 2.27, "at_a_rise_of_Å": 2.62, "as_Br₂(SiH)_comes_clear": {"angle_from_the_normal_deg": 27, "kinetic_energy_of_its_sideways_motion_eV": 0.02, "kinetic_energy_of_its_rotation_and_vibration_eV": 0.39, "kinetic_energy_of_the_slab_eV": 0.43, "largest_move_of_an_atom_of_the_slab_Å": 0.98}}, "least_energy_of_a_particle_that_could_give_the_kick": {"about": "By the kinematics of one elastic head-on collision, from the r²SCAN threshold. They hold only for one direct hit from behind the atom, as by an electron that has crossed a thin foil, and aren't thresholds for a plasma's ions.", "an_ion_eV": {"He": 22.0, "Ne": 6.22, "Ar": 4.5, "Kr": 4.01, "Xe": 4.26}, "an_electron_keV": 129.0}, "tests_of_the_method": {"The frozen removal energy in r²SCAN on a Γ-centred 3×3 mesh": {"eV": 3.85, "difference_eV": 0.0, "difference_%": 0.0}}, "structure": {"about": "In Å, with atoms counted from 0.", "cell": [[10.872, 0.0, 0.0], [0.0, 10.872, 0.0], [0.0, 0.0, 26.2]], "symbols": ["Si", "Si", "Si", "Si", "Si", "Si", "Si", "Si", "Si", "Si", "Si", "Si", "Si", "Si", "Si", "Si", "H", "H", "H", "H", "H", "H", "H", "H", "H", "H", "H", "H", "H", "H", "H", "H", "Si", "Si", "Si", "Si", "Si", "Si", "Si", "Si", "Si", "Si", "Si", "Si", "Si", "Si", "Si", "Si", "Si", "Si", "Si", "Si", "Br", "H", "Br", "Br", "H", "H", "H", "Br", "Si", "Si", "Si", "Si", "Si", "Si", "Si", "Si", "Si", "Si", "Si", "Si", "Si", "Si", "Si", "Si", "Si", "Si", "Si", "Si", "H", "Br", "Br", "H", "H", "H", "Br", "Br"], "positions": [[5.436, 5.436, 2.928], [8.154, 8.154, 2.928], [5.436, 0.0, 2.928], [8.154, 2.718, 2.928], [0.0, 5.436, 2.928], [2.718, 8.154, 2.928], [0.0, 0.0, 2.928], [2.718, 2.718, 2.928], [9.513, 6.795, 4.287], [1.359, 9.513, 4.287], [9.513, 1.359, 4.287], [1.359, 4.077, 4.287], [4.077, 6.795, 4.287], [6.795, 9.513, 4.287], [4.077, 1.359, 4.287], [6.795, 4.077, 4.287], [4.622, 4.638, 2.007], [6.25, 6.233, 2.007], [7.356, 7.339, 2.007], [8.951, 8.968, 2.007], [4.644, 10.056, 2.0], [6.227, 0.815, 2.0], [7.338, 1.927, 2.0], [8.969, 3.509, 2.0], [0.791, 6.251, 2.0], [10.08, 4.62, 2.0], [3.533, 8.945, 2.0], [1.903, 7.362, 2.0], [0.814, 0.798, 2.007], [10.057, 10.074, 2.007], [1.92, 1.904, 2.007], [3.515, 3.532, 2.007], [8.179, 5.412, 5.645], [0.01, 8.143, 5.653], [8.146, 0.008, 5.637], [10.846, 2.744, 5.641], [1.375, 6.789, 7.042], [4.08, 9.509, 7.091], [1.355, 1.359, 6.909], [4.066, 4.085, 6.969], [0.037, 5.445, 8.453], [2.715, 8.122, 8.467], [0.02, 0.028, 8.267], [2.68, 2.699, 8.266], [4.142, 6.715, 9.753], [6.871, 9.459, 9.753], [4.071, 1.463, 9.667], [6.681, 4.074, 9.687], [3.218, 4.935, 10.99], [5.535, 8.06, 11.11], [1.208, 1.572, 12.919], [4.93, 3.203, 10.933], [2.107, 3.134, 14.208], [3.226, 0.7, 10.601], [0.269, 7.81, 12.864], [9.613, 3.922, 12.351], [2.279, 0.611, 12.6], [1.979, -0.507, 10.639], [2.788, 5.366, 12.335], [-0.299, 0.501, 14.134], [13.614, -0.024, 5.645], [5.446, 2.708, 5.654], [13.582, -5.427, 5.637], [16.281, -2.692, 5.641], [6.811, 1.352, 7.042], [9.515, 4.073, 7.091], [6.79, -4.077, 6.909], [9.502, -1.351, 6.97], [5.474, 0.009, 8.453], [8.151, 2.686, 8.467], [5.456, -5.408, 8.267], [8.115, -2.736, 8.265], [9.578, 1.278, 9.754], [12.306, 4.024, 9.752], [9.505, -3.973, 9.667], [12.117, -1.361, 9.687], [8.655, -0.501, 10.992], [10.97, 2.625, 11.109], [6.639, -3.87, 12.921], [10.366, -2.234, 10.932], [8.661, -4.734, 10.603], [5.123, 5.949, 14.141], [15.052, -1.51, 12.351], [7.7, -4.841, 12.601], [7.416, -5.943, 10.637], [8.224, -0.069, 12.336], [7.551, -2.312, 14.204], [5.699, 2.382, 12.869]], "held_atoms": [0, 1, 2, 3, 4, 5, 6, 7, 8, 9, 10, 11, 12, 13, 14, 15, 16, 17, 18, 19, 20, 21, 22, 23, 24, 25, 26, 27, 28, 29, 30, 31], "kicked_atoms": [52], "direction_of_the_kick": [0, 0, 1], "moves_of_over_0.2_Å_by_the_end_of_the_trial_at_4.076_eV": {"Si 50": [-1.72, -0.76, 5.59], "Br 52": [-3.92, -0.54, 4.49], "H 53": [0.15, 0.13, 0.19], "Br 54": [0.18, 0.94, 0.2], "Br 55": [0.34, 0.0, 0.21], "H 56": [-3.52, -0.94, 6.53], "H 57": [0.11, 0.19, -0.13], "Br 59": [0.24, -0.25, 2.24], "Si 74": [0.05, 0.13, 0.22], "Si 78": [-0.16, -0.18, 0.09], "Si 79": [0.08, 0.23, 0.09], "H 80": [0.13, 0.14, 0.3], "Br 81": [-0.18, 0.02, 0.23], "Br 82": [0.14, 0.18, 0.06], "H 83": [-0.35, -0.34, 0.02], "H 84": [0.11, 0.18, -0.13], "Br 86": [0.1, -0.35, 0.02], "Br 87": [-0.01, 0.22, 0.08]}}, "run_times": ["r²SCAN relaxation in VASP (88 atoms): 302 s on 32 vCPUs (AMD EPYC).", "single point in VASP (r²SCAN), 9 runs (84 to 88 atoms): 89 to 469 s each on 32 vCPUs (AMD EPYC, Intel Xeon).", "single points of a free atom or molecule in VASP, in several spin states (r²SCAN), 6 runs (1 to 4 atoms): 51 to 69 s each on 16 vCPUs (AMD EPYC, Intel Xeon).", "a leg of a r²SCAN trajectory in VASP, 22 runs (88 atoms): 741 to 4,735 s each on 32 vCPUs (AMD EPYC, Intel Xeon).", "single points in VASP (r²SCAN, r²SCAN+rVV10, PBEsol, RPBE), 2 runs (87 to 88 atoms): 222 to 289 s each on 32 vCPUs (AMD EPYC, Intel Xeon).", "single points of a free atom or molecule in VASP, in several spin states (r²SCAN, r²SCAN+rVV10, PBEsol, RPBE) (1 atoms): 83 s on 16 vCPUs (AMD EPYC).", "r²SCAN single point in VASP, with Bader's charges by critic2 (88 atoms): 89 s on 32 vCPUs (AMD EPYC).", "single points in VASP (r²SCAN, HSE06), 2 runs (87 to 88 atoms): 629 to 2,306 s each on 32 vCPUs (AMD EPYC, Intel Xeon).", "single points of a free atom or molecule in VASP, in several spin states (r²SCAN, HSE06) (1 atoms): 62 s on 16 vCPUs (Intel Xeon)."]}